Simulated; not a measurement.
{"material": "La₂Sb on Si(110)", "family": "metallic compounds on silicon and germanium", "design": {"semiconductor": "Si", "face": "(110)", "contact": "La2Sb"}, "name": "La₂Sb on Si(110)", "semiconductor": "Si", "semiconductor_face": "(110)", "contact": "La2Sb", "contact_structure": "relaxed from COD 2106121", "contact_space_group": "I4/mmm", "spin": "none, so any magnetic order is left out", "terminating_element": null, "segregated_element": null, "method": "Periodic cells of alternating semiconductor and contact, each with two interfaces and its own orientation of the contact, which takes the strain. The learned potential PET-MAD chose each cell's endings and arrangement. Our DFT code then relaxed all but the semiconductor's middle in r²SCAN (PAW, 480 eV). A barrier joins r²SCAN's Fermi level to the bulk's HSE06 band edges through the electrostatic potential in that middle, with spin–orbit coupling in the valence edge. It and the interface energy are means of the cell's two interfaces. The interface energy is against the bulk semiconductor and the strained contact, whose strain energy is the learned potential's, at the chemical potentials given, which are in the middle of any range that is left free, and against the pure element for any added atoms. That with no reservoir has each cell at the potentials that favour it least, of those that the two crystals allow. A relaxation has settled once its forces are under 0.12 eV/Å and the next step promises under 0.03 eV, or once they are under 0.35 eV/Å and two steps have gained under 0.03 eV.", "check_against_measurements": {"summary": "This method failed its comparison with measurements on such contacts. Against published barriers of 12 compound contacts on Si and Ge, half of them sputtered nitrides and most with one reading, it was 0.30 eV off (root mean square). The difference between two contacts was 0.36 eV off, which is worse than the 0.26 eV of predicting none, and had the right sign in only 7 of 18 pairs that differ by 0.2 eV or more. Three of the nitrides, including the worst miss, had an amorphous layer at the interface, which the calculation lacks, but it fails without them too. SiGe and interface energies are unchecked. So these values are this method's, and aren't known to be a real contact's.", "properties": {}}, "notes": ["every interface is clean and at 0 K; the search lets the outer 3 to 4 Å of each crystal mix, which for a reactive metal can take up most or all of the contact, as that may be only 11 Å thick", "the search is short and can miss the lowest arrangement, and the barriers have no image lowering or band bending", "the k-mesh is shifted to leave out the zone's centre, so states at a band's very edge aren't sampled; a negative barrier means that the Fermi level lies in the band, and its size is rough", "VASP supplied the band edges' small steps from the k-mesh to the true extrema, and the spin–orbit shift"], "caution": "Some of these results are doubtful; see the notes after them.", "electron_barrier_eV": 0.43, "hole_barrier_eV": 0.69, "hse06_band_gap_eV": 1.12, "interface_energy_J_per_m2": 0.18, "interface_energy_with_no_reservoir_J_per_m2": 0.43, "values_are": "means over the cells", "cells_without_a_result": 0, "barrier_standard_error_eV": 0.14, "barrier_standard_error_is": "from the 0.14 eV by which such a contact's cells usually scatter", "chemical_potentials_against_the_elements_eV": {"Si": 0.0, "La": -0.81, "Sb": -1.62}, "cells": [{"contact_face": "(001)", "contact_strains_percent": [2.9, -6.0], "area_angstrom2": 104.6, "formula": "La44Sb20Si130", "electron_barrier_eV": 0.43, "hole_barrier_eV": 0.69, "interface_energy_J_per_m2": 0.18, "rough_electron_barriers_at_the_semiconductors_upper_and_lower_faces_from_the_field_in_its_middle_eV": [0.37, 0.49], "k_mesh": [4, 2, 1], "largest_force_eV_per_angstrom": 0.113, "relaxation_settled": true, "thickest_mixed_layer_angstrom": 3.6, "contact_atoms": 64, "contact_atoms_over_3.6_angstrom_from_the_semiconductors": 44, "structure_from_the_learned_potential": {"lattice_angstrom": [[3.846, 5.44, 0.0], [-11.539, 10.879, 0.0], [-3.963, 7.751, 45.344]], "species": ["Sb", "Sb", "Sb", "Sb", "Sb", "Si", "Si", "La", "La", "La", "La", "La", "Si", "Si", "Si", "Si", "Si", "Si", "Si", "Si", "Si", "Si", "Si", "Si", "Si", "Si", "Si", "Si", "La", "Si", "Si", "Si", "Si", "Si", "Si", "Si", "Si", "Si", "Si", "Si", "Si", "Si", "Si", "Si", "Si", "Si", "Si", "Si", "Si", "Si", "Si", "Si", "Si", "Si", "Si", "Si", "Si", "Si", "Si", "Si", "Si", "Si", "Si", "Si", "Si", "Si", "Si", "Si", "Si", "Si", "Si", "Si", "Si", "Si", "Si", "Si", "Si", "Si", "Si", "Si", "Si", "Si", "Si", "Si", "Si", "Si", "Si", "Si", "Si", "Si", "Si", "Si", "Si", "Si", "Si", "Si", "Si", "Si", "Si", "Si", "Si", "Si", "Si", "Si", "Si", "Si", "Si", "Si", "Si", "Si", "Si", "Si", "Si", "Si", "Si", "Si", "Si", "Si", "Si", "Si", "Si", "Si", "Si", "Si", "Si", "Si", "Si", "Si", "Si", "Si", "Si", "Si", "Si", "Si", "Si", "Si", "Si", "Si", "Si", "Si", "La", "La", "La", "La", "Si", "La", "La", "La", "La", "Sb", "Sb", "Sb", "Sb", "Sb", "La", "La", "La", "La", "La", "La", "La", "La", "La", "La", "Sb", "Sb", "Sb", "Sb", "Sb", "La", "La", "La", "La", "La", "La", "La", "La", "La", "La", "Sb", "Sb", "Sb", "Sb", "Sb", "La", "La", "La", "La", "La", "La", "La", "La", "La", "La"], "cartesian_positions_angstrom": [[-7.72, 7.762, -15.753], [-8.426, 12.094, -15.608], [-2.343, 4.441, -15.579], [-2.816, 8.919, -15.603], [2.32, 5.498, -15.499], [-5.406, 8.069, -13.805], [0.314, 2.693, -13.075], [-7.916, 9.82, -12.96], [-3.148, 11.034, -12.824], [-2.798, 6.433, -12.742], [1.463, 7.397, -12.617], [-8.515, 14.27, -12.67], [-5.958, 12.161, -12.812], [-10.517, 11.604, -11.99], [-0.196, 4.704, -12.009], [-0.521, 9.601, -11.701], [-5.321, 8.331, -11.524], [-2.546, 8.769, -10.832], [-5.725, 10.651, -10.876], [-11.658, 10.93, -9.85], [-9.353, 12.307, -9.938], [-0.034, 5.52, -9.783], [-7.832, 10.502, -9.782], [-5.784, 6.858, -9.663], [-3.944, 5.378, -9.675], [-3.636, 10.59, -9.69], [1.881, 6.939, -9.677], [-2.041, 6.816, -9.538], [-6.364, 13.649, -10.22], [-9.574, 13.622, -7.89], [0.006, 4.108, -7.837], [-7.636, 15.03, -7.738], [-5.8, 8.156, -7.694], [-1.919, 2.739, -7.711], [-3.864, 4.064, -7.709], [-1.944, 8.133, -7.601], [-7.704, 9.508, -7.667], [-3.86, 9.496, -7.628], [-5.732, 13.577, -7.498], [-5.781, 12.195, -5.675], [-1.903, 6.749, -5.727], [-5.762, 6.793, -5.773], [-9.61, 12.298, -5.858], [1.922, 6.824, -5.783], [-7.716, 10.895, -5.769], [-3.848, 5.425, -5.779], [-3.846, 10.888, -5.744], [-11.536, 10.918, -5.791], [0.034, 5.405, -5.822], [-7.693, 9.519, -3.846], [-3.846, 4.08, -3.846], [-3.846, 9.519, -3.846], [-7.693, 14.959, -3.846], [0.0, 4.08, -3.846], [-5.77, 13.599, -3.846], [-1.923, 8.159, -3.846], [-5.77, 8.159, -3.846], [-9.616, 13.599, -3.846], [-1.923, 2.72, -3.846], [-5.77, 12.239, -1.923], [-1.923, 6.8, -1.923], [-5.77, 6.8, -1.923], [-9.616, 12.239, -1.923], [1.923, 6.8, -1.923], [-7.693, 10.879, -1.923], [-3.846, 5.44, -1.923], [-3.846, 10.879, -1.923], [-11.539, 10.879, -1.923], [0.0, 5.44, -1.923], [-7.693, 9.519, 0.0], [-3.846, 4.08, 0.0], [-3.846, 9.519, 0.0], [-7.693, 14.959, 0.0], [0.0, 4.08, 0.0], [-5.77, 13.599, 0.0], [-1.923, 8.159, 0.0], [-5.77, 8.159, 0.0], [-9.616, 13.599, 0.0], [-1.923, 2.72, 0.0], [-5.77, 12.239, 1.923], [-1.923, 6.8, 1.923], [-5.77, 6.8, 1.923], [-9.616, 12.239, 1.923], [1.923, 6.8, 1.923], [-7.693, 10.879, 1.923], [-3.846, 5.44, 1.923], [-3.846, 10.879, 1.923], [-11.539, 10.879, 1.923], [0.0, 5.44, 1.923], [-7.693, 9.519, 3.846], [-3.846, 4.08, 3.846], [-3.846, 9.519, 3.846], [-7.693, 14.959, 3.846], [0.0, 4.08, 3.846], [-5.77, 13.599, 3.846], [-1.923, 8.159, 3.846], [-5.77, 8.159, 3.846], [-9.616, 13.599, 3.846], [-1.923, 2.72, 3.846], [-5.781, 12.232, 5.737], [-1.922, 6.779, 5.781], [-5.77, 6.784, 5.755], [-9.623, 12.258, 5.788], [1.924, 6.803, 5.777], [-7.707, 10.883, 5.779], [-3.847, 5.413, 5.789], [-3.85, 10.881, 5.74], [-11.545, 10.889, 5.788], [0.004, 5.43, 5.789], [-5.802, 13.633, 7.608], [-3.838, 9.471, 7.608], [-5.783, 8.158, 7.659], [-3.843, 4.028, 7.714], [1.914, 2.74, 7.727], [-7.711, 9.521, 7.709], [-1.896, 2.696, 7.722], [-7.706, 14.994, 7.741], [-1.932, 8.11, 7.73], [-0.008, 4.112, 7.755], [-5.793, 12.18, 9.412], [-3.868, 10.885, 9.444], [-5.77, 6.765, 9.55], [-3.887, 5.368, 9.645], [-9.601, 12.264, 9.67], [-7.702, 10.847, 9.685], [1.951, 6.787, 9.677], [-0.037, 5.497, 9.704], [-2.015, 6.817, 9.729], [-11.486, 10.84, 9.76], [-5.572, 13.408, 11.332], [-4.06, 9.7, 11.428], [1.976, 2.864, 11.484], [-5.758, 7.979, 11.54], [-1.937, 2.798, 11.506], [-7.618, 9.444, 11.608], [-3.958, 4.07, 11.621], [-2.185, 8.234, 11.677], [0.022, 4.261, 11.703], [-7.489, 14.873, 11.724], [-4.682, 11.649, 12.8], [-7.813, 11.966, 13.399], [0.12, 1.293, 13.22], [-5.709, 5.454, 13.73], [-0.045, 7.099, 13.706], [-3.023, 7.394, 13.838], [-2.032, 4.384, 14.038], [-5.599, 9.267, 14.144], [2.103, 4.4, 14.124], [-5.599, 14.098, 14.251], [-10.889, 10.942, 16.338], [-0.557, 9.243, 16.469], [0.003, 4.845, 16.623], [-6.315, 11.99, 16.654], [-5.695, 7.684, 16.881], [2.019, 7.403, 17.191], [-8.983, 13.684, 17.186], [-8.24, 9.456, 17.44], [-3.607, 10.504, 17.408], [-2.696, 6.672, 16.881], [-10.856, 11.106, 19.807], [-6.264, 12.182, 19.928], [-5.451, 7.853, 20.019], [-0.779, 9.019, 19.805], [-0.042, 4.664, 19.844], [1.872, 7.365, 20.558], [-8.95, 13.847, 20.572], [-8.195, 9.481, 20.688], [-3.535, 10.578, 20.662], [-2.723, 6.284, 20.563], [-2.262, 4.153, 23.151], [2.354, 5.236, 23.149], [-8.45, 11.739, 23.195], [-7.677, 7.353, 23.244], [-3.026, 8.47, 23.202], [-0.517, 6.756, 23.158], [0.236, 2.383, 23.153], [-6.718, 14.332, 23.179], [-5.951, 9.97, 23.243], [-5.148, 5.636, 23.211], [1.858, 7.356, 25.755], [-8.914, 13.879, 25.75], [-8.176, 9.501, 25.796], [-3.547, 10.567, 25.809], [-2.77, 6.254, 25.771], [-0.813, 8.963, 26.505], [-0.045, 4.636, 26.435], [-10.84, 11.177, 26.5], [-6.23, 12.214, 26.502], [-5.465, 7.852, 26.532], [1.913, 7.35, 29.432], [-8.876, 13.956, 29.127], [-8.143, 9.445, 29.097], [-3.586, 10.547, 29.3], [-2.792, 6.267, 29.088]]}, "structure_relaxed_in_r2scan": {"lattice_angstrom": [[3.846, 5.44, 0.0], [-11.539, 10.879, 0.0], [-3.847, 7.946, 45.232]], "species": ["Sb", "Sb", "Sb", "Sb", "Sb", "Si", "Si", "La", "La", "La", "La", "La", "Si", "Si", "Si", "Si", "Si", "Si", "Si", "Si", "Si", "Si", "Si", "Si", "Si", "Si", "Si", "Si", "La", "Si", "Si", "Si", "Si", "Si", "Si", "Si", "Si", "Si", "Si", "Si", "Si", "Si", "Si", "Si", "Si", "Si", "Si", "Si", "Si", "Si", "Si", "Si", "Si", "Si", "Si", "Si", "Si", "Si", "Si", "Si", "Si", "Si", "Si", "Si", "Si", "Si", "Si", "Si", "Si", "Si", "Si", "Si", "Si", "Si", "Si", "Si", "Si", "Si", "Si", "Si", "Si", "Si", "Si", "Si", "Si", "Si", "Si", "Si", "Si", "Si", "Si", "Si", "Si", "Si", "Si", "Si", "Si", "Si", "Si", "Si", "Si", "Si", "Si", "Si", "Si", "Si", "Si", "Si", "Si", "Si", "Si", "Si", "Si", "Si", "Si", "Si", "Si", "Si", "Si", "Si", "Si", "Si", "Si", "Si", "Si", "Si", "Si", "Si", "Si", "Si", "Si", "Si", "Si", "Si", "Si", "Si", "Si", "Si", "Si", "Si", "La", "La", "La", "La", "Si", "La", "La", "La", "La", "Sb", "Sb", "Sb", "Sb", "Sb", "La", "La", "La", "La", "La", "La", "La", "La", "La", "La", "Sb", "Sb", "Sb", "Sb", "Sb", "La", "La", "La", "La", "La", "La", "La", "La", "La", "La", "Sb", "Sb", "Sb", "Sb", "Sb", "La", "La", "La", "La", "La", "La", "La", "La", "La", "La"], "cartesian_positions_angstrom": [[-7.729, 7.599, -15.66], [-8.483, 11.911, -15.572], [-2.413, 4.218, -15.468], [-2.982, 8.656, -15.554], [2.276, 5.309, -15.474], [-5.502, 7.934, -13.842], [0.165, 2.56, -12.922], [-7.974, 9.777, -12.968], [-3.391, 10.739, -12.882], [-2.922, 6.412, -12.695], [1.262, 7.341, -12.587], [-8.677, 14.278, -12.633], [-6.077, 12.135, -12.865], [-10.538, 11.499, -11.928], [-0.26, 4.664, -12.04], [-0.549, 9.64, -11.664], [-5.554, 8.278, -11.593], [-2.496, 8.748, -10.846], [-5.784, 10.623, -10.896], [-11.626, 10.96, -9.738], [-9.405, 12.29, -9.864], [-0.011, 5.489, -9.797], [-7.872, 10.492, -9.782], [-5.768, 6.836, -9.662], [-3.909, 5.393, -9.659], [-3.625, 10.568, -9.704], [1.891, 6.946, -9.693], [-1.996, 6.822, -9.533], [-6.306, 13.665, -10.27], [-9.611, 13.626, -7.839], [-0.016, 4.116, -7.83], [-7.646, 14.984, -7.714], [-5.809, 8.149, -7.699], [-1.927, 2.731, -7.717], [-3.856, 4.075, -7.705], [-1.93, 8.138, -7.599], [-7.716, 9.501, -7.659], [-3.86, 9.486, -7.635], [-5.729, 13.523, -7.543], [-5.788, 12.2, -5.679], [-1.899, 6.755, -5.726], [-5.764, 6.795, -5.773], [-9.619, 12.292, -5.838], [1.923, 6.821, -5.786], [-7.718, 10.893, -5.767], [-3.845, 5.43, -5.773], [-3.851, 10.889, -5.75], [-11.536, 10.906, -5.786], [0.032, 5.407, -5.818], [-7.693, 9.519, -3.846], [-3.846, 4.08, -3.846], [-3.846, 9.519, -3.846], [-7.693, 14.959, -3.846], [0.0, 4.08, -3.846], [-5.77, 13.599, -3.846], [-1.923, 8.159, -3.846], [-5.77, 8.159, -3.846], [-9.616, 13.599, -3.846], [-1.923, 2.72, -3.846], [-5.77, 12.239, -1.923], [-1.923, 6.8, -1.923], [-5.77, 6.8, -1.923], [-9.616, 12.239, -1.923], [1.923, 6.8, -1.923], [-7.693, 10.879, -1.923], [-3.846, 5.44, -1.923], [-3.846, 10.879, -1.923], [-11.539, 10.879, -1.923], [0.0, 5.44, -1.923], [-7.693, 9.519, 0.0], [-3.846, 4.08, 0.0], [-3.846, 9.519, 0.0], [-7.693, 14.959, 0.0], [0.0, 4.08, 0.0], [-5.77, 13.599, 0.0], [-1.923, 8.159, 0.0], [-5.77, 8.159, 0.0], [-9.616, 13.599, 0.0], [-1.923, 2.72, 0.0], [-5.77, 12.239, 1.923], [-1.923, 6.8, 1.923], [-5.77, 6.8, 1.923], [-9.616, 12.239, 1.923], [1.923, 6.8, 1.923], [-7.693, 10.879, 1.923], [-3.846, 5.44, 1.923], [-3.846, 10.879, 1.923], [-11.539, 10.879, 1.923], [0.0, 5.44, 1.923], [-7.693, 9.519, 3.846], [-3.846, 4.08, 3.846], [-3.846, 9.519, 3.846], [-7.693, 14.959, 3.846], [0.0, 4.08, 3.846], [-5.77, 13.599, 3.846], [-1.923, 8.159, 3.846], [-5.77, 8.159, 3.846], [-9.616, 13.599, 3.846], [-1.923, 2.72, 3.846], [-5.779, 12.236, 5.745], [-1.921, 6.785, 5.784], [-5.768, 6.79, 5.756], [-9.621, 12.261, 5.787], [1.93, 6.81, 5.779], [-7.706, 10.883, 5.776], [-3.846, 5.416, 5.786], [-3.847, 10.883, 5.74], [-11.544, 10.89, 5.783], [0.007, 5.437, 5.786], [-5.799, 13.631, 7.626], [-3.835, 9.481, 7.611], [-5.779, 8.167, 7.651], [-3.835, 4.035, 7.709], [1.912, 2.747, 7.722], [-7.709, 9.524, 7.702], [-1.887, 2.704, 7.725], [-7.704, 14.996, 7.733], [-1.925, 8.121, 7.73], [-0.004, 4.127, 7.754], [-5.795, 12.184, 9.443], [-3.864, 10.891, 9.453], [-5.766, 6.777, 9.533], [-3.877, 5.388, 9.622], [-9.59, 12.258, 9.647], [-7.704, 10.837, 9.668], [1.973, 6.802, 9.685], [-0.005, 5.505, 9.71], [-1.997, 6.825, 9.731], [-11.472, 10.838, 9.741], [-5.548, 13.408, 11.38], [-4.05, 9.693, 11.428], [2.036, 2.805, 11.511], [-5.774, 7.97, 11.527], [-1.89, 2.885, 11.477], [-7.616, 9.47, 11.611], [-3.902, 4.118, 11.611], [-2.166, 8.24, 11.686], [0.097, 4.263, 11.703], [-7.498, 14.9, 11.719], [-4.637, 11.626, 12.829], [-7.782, 11.94, 13.511], [0.082, 1.327, 13.215], [-5.634, 5.455, 13.718], [0.009, 6.987, 13.476], [-2.994, 7.471, 13.862], [-2.025, 4.397, 14.075], [-5.619, 9.203, 14.095], [2.135, 4.389, 14.161], [-5.594, 14.148, 14.268], [-10.876, 10.948, 16.329], [-0.568, 9.257, 16.444], [0.01, 4.838, 16.626], [-6.339, 12.007, 16.636], [-5.679, 7.669, 16.849], [2.027, 7.424, 17.1], [-9.01, 13.69, 17.2], [-8.242, 9.421, 17.398], [-3.625, 10.469, 17.275], [-2.669, 6.662, 16.861], [-10.819, 11.127, 19.745], [-6.247, 12.178, 19.884], [-5.419, 7.895, 19.972], [-0.797, 8.996, 19.747], [-0.02, 4.635, 19.842], [1.894, 7.354, 20.537], [-8.903, 13.849, 20.607], [-8.156, 9.498, 20.689], [-3.482, 10.597, 20.626], [-2.693, 6.286, 20.552], [-2.325, 4.081, 23.124], [2.347, 5.195, 23.141], [-8.534, 11.677, 23.183], [-7.771, 7.279, 23.201], [-3.059, 8.418, 23.174], [-0.416, 6.807, 23.1], [0.276, 2.439, 23.116], [-6.614, 14.372, 23.157], [-5.751, 10.09, 23.196], [-5.05, 5.775, 23.168], [1.9, 7.351, 25.719], [-8.888, 13.875, 25.699], [-8.126, 9.486, 25.745], [-3.496, 10.601, 25.771], [-2.718, 6.265, 25.73], [-0.785, 8.986, 26.437], [-0.02, 4.631, 26.402], [-10.815, 11.129, 26.471], [-6.219, 12.209, 26.498], [-5.419, 7.878, 26.487], [1.97, 7.398, 29.283], [-8.839, 13.862, 29.081], [-8.116, 9.402, 29.149], [-3.538, 10.548, 29.302], [-2.714, 6.28, 29.118]]}}], "notes_on_the_results": {"notes": ["in its cell the two crystals have mixed, so the interface isn't abrupt: the barrier there is that of the mixed layer found, and not of the contact's own crystal and face, and the interface energy includes the heat of that reaction, as far as this thin cell and short search let it go", "the search could add or remove atoms at the chemical potentials given, as if from a reservoir, and the interface energy includes what that gained; had the two crystals been their only source, with pure elements left over, the same cells would give 0.43 J/m², or less if those elements reacted in turn"]}, "run_times": ["structure search with the learned potential PET-MAD (194 atoms): 858 s on 16 vCPUs (AMD EPYC).", "r²SCAN relaxation in our DFT code (194 atoms): 804 s on 16 vCPUs (AMD EPYC).", "r²SCAN single point in our DFT code (194 atoms): 1,495 s on 16 vCPUs (AMD EPYC)."]}